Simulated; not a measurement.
{"formula": "Eu2CuGe4O12", "space_group": "P-1", "property": "magnetic ground state among collinear orders", "method": {"name": "r²SCAN+U (U = 3 eV on Cu)", "program": "dft", "known_error": "It can choose the wrong order, or give one to a crystal that really has none, and on three antiferromagnets of divalent Cu in our tests, r²SCAN with a U made the strongest coupling 1.3 to 1.9 times the measured one. Its competing phases and elements may have used any of our builds. Put on one zero, their energies agreed within 0.13 meV per atom in nine of ten, but about one magnetic run in fifty ended in another state."}, "notes": ["The moments are spins alone, and a site's is that within a sphere whose radius is about 0.4 of its atom's shortest bond.", "A label such as O4 counts that element's sites, in the structure's order.", "r²SCAN puts Eu's filled 4f levels too high, which narrows the gap of a compound of divalent Eu or closes it, and its volume can be 5% too small. It also binds trivalent Eu too weakly, by about 0.6 eV for each Eu atom beyond its usual error, in our test against measurement.", "Beside the open 4f shell of trivalent Ce, Eu or Yb, the gap in r²SCAN+U usually opens at the 4f levels, and was 4 to 8 times too narrow in our tests on five oxides."], "caution": "Some of these results are doubtful; see the notes after them.", "values": {"magnetic_order": "ferromagnetic", "kind_of_order_is_decided_in_this_method": false, "net_moment_μB_per_formula_unit": 13.0, "magnetisation_T": 0.59, "site_moments_μB": {"Eu": 5.93, "Cu": 0.73, "O4": 0.04}, "list_of_orders": [{"order": "spins opposed in all of the Cu–Cu pairs at 4.89 Å, none at 7.33 Å, none of the Eu–Eu pairs at 3.70 Å and all of the Cu–Eu pairs at 3.33 Å", "energy_meV_per_magnetic_atom": -0.1}, {"order": "parallel spins", "energy_meV_per_magnetic_atom": 0}, {"order": "spins opposed in all of the Cu–Cu pairs at 4.89 Å, all at 7.33 Å, none of the Eu–Eu pairs at 3.70 Å and all of the Cu–Eu pairs at 3.33 Å", "energy_meV_per_magnetic_atom": 0.1}, {"order": "Cu opposed to Eu (spins opposed in none of the Cu–Cu pairs at 4.89 Å, none at 7.33 Å, none of the Eu–Eu pairs at 3.70 Å and all of the Cu–Eu pairs at 3.33 Å)", "energy_meV_per_magnetic_atom": 1.2}]}, "structure": {"cell": {"a": 4.889, "b": 7.329, "c": 8.123, "alpha": 66.18, "beta": 86.34, "gamma": 76.67}, "sites": [["Eu", "2i", 0.0445, 0.7712, 0.4482], ["Cu", "1a", 0, 0, 0], ["Ge", "2i", 0.4186, 0.3851, 0.7995], ["Ge", "2i", 0.4547, 0.1747, 0.2161], ["O", "2i", 0.2175, 0.4219, 0.6162], ["O", "2i", 0.2281, 0.0691, 0.3826], ["O", "2i", 0.2534, 0.7751, 0.1867], ["O", "2i", 0.2495, 0.9985, 0.8026], ["O", "2i", 0.259, 0.3066, 0.0093], ["O", "2i", 0.4292, 0.6493, 0.7208]], "relaxed_in": "r²SCAN+U (U = 3 eV on Cu)", "starting_structure": "a calculated one from the Alexandria database"}, "ground_state": {"method": "r²SCAN+U", "program": "dft", "energy_above_hull_meV_per_atom": 29}, "notes_on_the_results": {"notes": ["By their coarse meshes of k-points, the list's energies can be several meV off.", "Its Eu has a moment of about 6 μB, which marks it as trivalent, or nearly so. The real trivalent ion has no moment in its ground state, since its orbital moment, which is left out here, cancels its spin. r²SCAN+U also puts its one empty majority-spin 4f level at or just above the Fermi level, which closes any real gap or makes it far too narrow.", "The magnetic order is undecided, since the lowest states are too close to rank with confidence. One of them has opposed spins and no net moment, and the values are for another.", "No state is clearly lower than this one, of those found from 18 collinear starts. The list's distances and energies, per Eu or Cu atom, are from rougher runs with fewer k-points, on the structure relaxed from parallel spins. With the full k-points, and relaxed only where that promised a gain, the best other state lies 0.1 meV per Eu or Cu atom lower. That is so slight that parallel spins are shown by convention. The gap depends on the order: in r²SCAN+U and on the same k-points, another state, with opposed spins and no net moment, has a gap that is 0.14 eV wider. The list leaves out further states, from +0.2 up.", "The electrons with a U may settle in several states, and this is the lowest that a search found in this cell."]}}